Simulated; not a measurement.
{"formula": "YSbO4", "space_group": "I4_1/a", "property": "Bader charges", "method": {"name": "r²SCAN, with Bader's analysis of the density", "program": "our DFT code", "known_error": "In our tests on over 100 crystals, our DFT code's and VASP's mean charges of an element differed by 0.01 e in the median, and by about 0.3 e at most, in perchlorates, where our DFT code's match a calculation with all the electrons."}, "notes": ["A Bader charge is not an oxidation state: in a salt it's usually smaller, and in an alloy it also counts how the atoms share the space.", "Our own script averages the atoms' charges, and gives any maximum of the density on a bond between two like atoms of a non-metal or metalloid to those atoms.", "The values leave out spin–orbit coupling.", "The remaining notes are on the crystal's structure and ground state.", "The gap in r²SCAN is typically 20 to 30% too narrow, by our tests."], "caution": "The crystal's structure or ground state is in some doubt; see the notes after the results.", "values": {"mean_charges_e": {"Y": 2.32, "Sb": 2.95, "O": -1.32}, "mean_basin_volumes_Å3": {"Y": 11.8, "Sb": 10.3, "O": 13.3}}, "structure": {"origin_choice": 2, "cell": {"a": 5.212, "c": 11.11}, "sites": [["Y", "4a", 0, 0.25, 0.125], ["Sb", "4b", 0, 0.25, 0.625], ["O", "16f", 0.1805, 0.0034, 0.2864]], "relaxed_in": "r²SCAN", "starting_structure": "a calculated one from the Alexandria database"}, "ground_state": {"method": "r²SCAN", "program": "our DFT code", "energy_above_hull_meV_per_atom": 55, "magnetic_order": "none"}, "notes_on_the_results": {"notes": ["The remaining notes are on the crystal's structure and ground state.", "The crystal lies 55 meV per atom above another structure of this formula, one from the Materials Project in space group P-1."]}, "run_times": {"this_property": ["Our DFT code, r²SCAN single point with Bader charges (12 atoms, 245 k-points): 28 s on 4 vCPUs (Intel Xeon)."]}}